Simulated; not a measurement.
{"formula": "Cu5Sn2Te7", "space_group": "C2", "property": "surface energy and work function", "of": {"face": "(1 0 0)", "termination": "Te, with Cu at 0.14 Å beneath it as cut"}, "method": {"name": "r²SCAN+rVV10 on a slab", "program": "dft", "known_error": "In our r²SCAN tests, work functions were 0.2 eV too low on average and up to 0.7 (37 faces of 16 crystals), and five elements' mean surface energies within 21% of measurement; compounds' are untested."}, "notes": ["The surface stress is rough: in our test on one face of a metal, it went from 0.8 to 1.9 N/m with the mesh and the thickness.", "The cut breaks 10.4 Cu–Te (2.55 Å) bonds per nm², for the two new faces together.", "The slab is bare and stoichiometric. A learned potential (PET-OMat) chose its cut and starting positions, from which r²SCAN+rVV10 relaxed it. A reconstruction may have been missed, and no other thickness was tried.", "The values leave out spin–orbit coupling."], "caution": "Some of these results are doubtful; see the notes after them.", "structure": {"cell": {"a": 13.514, "b": 6.038, "c": 9.554, "beta": 98.12}, "sites": [["Cu", "2a", 0, 0, 0], ["Cu", "4c", 0.1458, 0.0044, 0.4257], ["Cu", "4c", 0.2145, 0.5006, 0.1419], ["Sn", "4c", 0.0739, 0.4892, 0.7233], ["Te", "2b", 0, 0.7851, 0.5], ["Te", "4c", 0.0832, 0.2317, 0.2074], ["Te", "4c", 0.1482, 0.7694, 0.9451], ["Te", "4c", 0.2249, 0.2293, 0.6378]], "relaxed_in": "r²SCAN+rVV10", "starting_structure": "a calculated one from the Materials Project", "slab": {"atoms": 28, "thickness_A": 13.4, "surface_cell": {"a": 6.04, "b": 9.55, "gamma": 90.0}}}, "values": {"surface_energy_J_per_m2": 0.61, "work_function_eV": 5.13, "tensile_surface_stress_averaged_over_directions_N_per_m": 0.1, "outer_atoms_move_out_from_slab_middle_A": {"Te": 0.12}}, "ground_state": {"method": "r²SCAN+rVV10", "program": "dft", "energy_above_hull_meV_per_atom": 0, "magnetic_order": "none"}, "notes_on_the_results": {"notes": ["Relaxing forms new Cu–Cu bonds of 2.47 Å.", "It moves Cu atoms by up to 2.4 Å, so the values are of a face that has rearranged, and may no longer end as it was cut.", "Another cut of this face gives 0.6 J/m², as the mean of its two sides."]}, "run_times": {"this_property": ["The learned potential PET-OMat, first guess at the structure, which DFT may not use (14 atoms): 19 s on 4 vCPUs (Intel Xeon).", "The learned potential PET-OMat, screening and relaxations of candidate slabs, 3 runs (at most 112 atoms): from 1.7 min (1 face) to 13 min (19 faces) on 16 vCPUs (AMD EPYC), summing to 17 min.", "r²SCAN+rVV10 relaxation in a fixed cell (42 atoms, 15 k-points, cell with vacuum, 5 steps): 1.9 min on 16 vCPUs (AMD EPYC).", "r²SCAN+rVV10 single point (42 atoms, 32 k-points, cell with vacuum): 7 s on one H100 GPU.", "r²SCAN+rVV10 single point (14 atoms, 608 k-points): 7.6 min on 4 vCPUs (Intel Xeon Platinum 8375C).", "r²SCAN+rVV10 relaxation in a fixed cell, 4 runs (cell with vacuum): from 75 s (28 atoms, 24 k-points, 6 steps) to 2.2 min (56 atoms, 18 k-points, 5 steps) on 16 vCPUs (AMD EPYC), summing to 6.3 min.", "r²SCAN+rVV10 single point, 7 runs: from 36 s (28 atoms, 54 k-points, cell with vacuum) to 2.3 min (56 atoms, 36 k-points, cell with vacuum) on 16 vCPUs (AMD EPYC), summing to 11 min.", "Together these used 10 vCPU-hours and 7 s of an H100.", "These runs were for 5 cuts of its faces together."]}}